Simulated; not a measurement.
{"formula": "Zn3Sb4O6F6", "space_group": "I-43m", "property": "electric field gradients and quadrupole couplings", "method": {"name": "r²SCAN", "program": "dft", "known_error": "In our tests on 74 crystals, 83 quadrupole couplings of various elements lay typically 10% from the measured ones, and within 25% four times in five, though small ones can be far off."}, "notes": ["The gradients are for atoms at rest. Vzz is the tensor's principal value of largest size. A coupling is the size of eQVzz/h, for the isotope's tabulated quadrupole moment Q (Stone, IAEA, INDC(NDS)-0833, 2021).", "Spin–orbit coupling is left out, which can move the gradients at and beside Sb. In our tests it moved some heavy elements' by next to nothing, and Bi's in Bi₂Se₃ by over half.", "The remaining notes are on the crystal's structure and ground state.", "The gap in r²SCAN is typically 20 to 30% too narrow, by our tests."], "caution": "Some of these results are doubtful; see the notes after them.", "structure": {"cell": {"a": 8.166}, "sites": [["Zn", "6b", 0, 0.5, 0.5], ["Sb", "8c", 0.1608, 0.1608, 0.1608], ["O", "12e", 0.2498, 0, 0], ["F", "12d", 0.25, 0.5, 0]], "relaxed_in": "r²SCAN", "starting_structure": "a measured one from the Crystallography Open Database"}, "values": {"sites": {"Zn": {"Vzz_1e21_V_per_m2": -2.38, "asymmetry": 0.0, "isotope": "67Zn", "quadrupole_coupling_size_MHz": 7.02, "highest_NQR_line_MHz": 2.11}, "Sb": {"Vzz_1e21_V_per_m2": -38.6, "asymmetry": 0.0, "Vzz_axis": "along ⟨111⟩", "isotope": "121Sb", "quadrupole_coupling_size_MHz": 507, "highest_NQR_line_MHz": 152}, "O": {"Vzz_1e21_V_per_m2": 9.53, "asymmetry": 0.8, "isotope": "17O", "quadrupole_coupling_size_MHz": 5.9, "highest_NQR_line_MHz": 1.61}, "F": {"Vzz_1e21_V_per_m2": 8.02, "asymmetry": 0.0}}}, "ground_state": {"method": "r²SCAN", "program": "dft", "energy_above_hull_meV_per_atom": 0, "magnetic_order": "none"}, "notes_on_the_results": {"notes": ["By Löwdin's projections, Sb's p orbital along the axis of Vzz holds 0.83 electrons, and the two across it 0.48 each on average. These counts move charge from anions to cations, so they compare only between sites with like neighbours, and to about 0.03 electron. They can explain a change of tens of percent in a gradient, but no smaller one.", "Where the asymmetry is near 1, Vzz's sign and axis say little."]}, "run_times": {"this_property": ["r²SCAN single point with electric field gradients (19 atoms, 6×6×6 k-mesh): 10 s on 4 vCPUs (AMD EPYC).", "r²SCAN single point (19 atoms, 6×6×6 k-mesh): 15 s on 4 vCPUs (AMD EPYC).", "Together these used 1.7 vCPU-minutes."]}}